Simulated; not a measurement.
{"formula": "V11CrB8", "space_group": "P2/m", "property": "Bader charges", "method": {"name": "r²SCAN, with Bader's analysis of the density", "program": "our DFT code", "known_error": "In our tests on over 100 crystals, our DFT code's and VASP's mean charges of an element differed by 0.01 e in the median, and by about 0.3 e at most, in perchlorates, where our DFT code's match a calculation with all the electrons."}, "notes": ["Sites are numbered by element in the order of the structure's list, and are given only where an element's atoms differ by 0.05 e or more.", "A Bader charge is not an oxidation state: in a salt it's usually smaller, and in an alloy it also counts how the atoms share the space.", "Our own script averages the atoms' charges, and gives any maximum of the density on a bond between two like atoms of a non-metal or metalloid to those atoms.", "Electrons between the atoms, as in an electride, count as an atom's unless the density has a maximum there.", "The remaining notes are on the crystal's structure and ground state.", "r²SCAN puts the magnetic metals Cr, Fe and Co too low in energy beside many of their compounds, so one that has been made can seem unstable, most of all where that element is among its competing phases."], "structure": {"cell": {"a": 5.681, "b": 2.999, "c": 11.361, "beta": 89.99}, "sites": [["V", "1a", 0, 0, 0], ["V", "2m", 0.5, 0, 0.2506], ["V", "2n", 0.1765, 0.5, 0.3413], ["V", "2n", 0.1788, 0.5, 0.8382], ["V", "2n", 0.3196, 0.5, 0.588], ["V", "2n", 0.3213, 0.5, 0.0895], ["Cr", "1c", 0, 0, 0.5], ["B", "2m", 0.1111, 0, 0.1954], ["B", "2m", 0.1109, 0, 0.6928], ["B", "2m", 0.3878, 0, 0.4446], ["B", "2m", 0.389, 0, 0.9443]], "relaxed_in": "r²SCAN", "starting_structure": "a guess, made by putting other elements into another crystal's structure, and relaxing or resizing it with learned potentials"}, "values": {"mean_charges_e": {"V": 0.93, "Cr": 0.26, "B": -1.3}, "charges_of_unlike_sites_e": {"V1": 0.68, "V2": 0.68, "V3": 1.05, "V4": 0.98, "V5": 1.05, "V6": 0.98}, "mean_basin_volumes_Å3": {"V": 9.3, "Cr": 10.8, "B": 10.0}}, "ground_state": {"method": "r²SCAN", "program": "our DFT code", "energy_above_hull_meV_per_atom": 3, "magnetic_order": "none"}, "run_times": {"this_property": ["Our DFT code, r²SCAN single point with Bader charges (20 atoms, 432 k-points): 32 s on 16 vCPUs (AMD EPYC)."]}}